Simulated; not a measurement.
{"step": "AlH(CH3)2* + RuCl4* → AlH(CH3)2Cl* + RuCl3*", "face": "RuAl(100)", "about": "Part of a network of reactions for the thermal atomic layer deposition of RuAl on itself. The slab was cut from the crystal at rev-vdW-DF2's lattice (a = 2.993 Å), and is 8.8 Å thick, with its lowest 57% of atoms held and Al outermost. In rev-vdW-DF2 it had the lowest surface energy of 8 endings of 5 low-index faces that aren't polar, each in its smallest cell, at chemical potentials midway between those of the film's equilibria with its two neighbouring solids. In rev-vdW-DF2's tests of this slab with Cl, CO and an adatom, a finer k-mesh than the energies' moved an energy of adsorption by up to 0.02 eV (0.9%), a wider cell (where the site was the same) by 0.02 eV (0.9%), and more held layers by 0.02 eV (1.2%), where the percentages are of those energies' mean size.", "method": "Plane-wave PAW DFT in our DFT code. rev-vdW-DF2 made the structures and vibrations, from starts that learned potentials proposed, and r²SCAN+rVV10, optB88-vdW and RPBE are single points on those structures. optB88-vdW is close kin to rev-vdW-DF2, so their agreement shows little, and RPBE has no dispersion, so it binds large fragments too weakly. A star marks what is adsorbed. Each fragment is alone in its cell on a clean face, where a film that grows is crowded and rough. Energies are electronic, with no zero-point energy unless they say so. The slab is Al48Ru36, with its lowest 48 atoms held, in a cell of 1.07 nm² by 25 Å, with a dipole correction. Its k-mesh is 2×2 shifted for structures and 3×3 for energies, which are extrapolated from a Gaussian smearing of 0.2 eV. Each energy had a search for lower electronic states. rev-vdW-DF2's also tested for a magnet, and the other methods have spin only where it found one. Wavenumbers are with the slab held still, so by the reduced mass the stretch of a bond to one of its atoms is too low, by up to about half where that atom is much the lighter. Reactants and products are each at their lowest found, and apart, from runs that aren't among those timed here. For a metal complex that any cycle doses, a whole silane, H2, O2, O3 and N2O, that is only among the forms in which it lands from the gas. Atoms count as bonded within 1.22 times the sum of their covalent radii plus 0.1 Å, and hollows of different stacking aren't told apart.", "search": "The learned potential PET-MAD began 18 scans and 40 guesses with the bonds half made, and refined the lowest, which it also tried at 24 other places. Another learned potential climbed from 32 copies of the lowest tops. DFT tried 4 of the lowest paths, and a lower one may exist. Moves between sites and conformers are taken to be faster than the step. One calculator jumped between all these structures, which is the likely cause of any warning on its trajectory's energy.", "known_errors": ["Against 15 barriers of small molecules on Ru, Rh, Ir and NiAl, derived from measurements (three are those of functionals that match molecular beams, one of them RPBE), the mean absolute error was 0.41 eV (46% of the mean size) in rev-vdW-DF2, 0.50 (55%) in r²SCAN+rVV10, 0.35 (39%) in optB88-vdW and 0.16 (18%) in RPBE. On average rev-vdW-DF2 put the 7 from the gas 0.56 eV (77%) too low, the 5 splittings on the surface 0.29 eV (31%) too low and the 3 recombinations 0.28 eV (22%) too high. In rev-vdW-DF2, 29 differences between them of over 0.2 eV (0.87 on average) were 58% off, and 86% had the right sign. So rev-vdW-DF2 missed our pass mark (0.2 eV and 25%, with differences under 50% off and 85% right in sign). RPBE met it. Trends between faces are barely tested. No measured case had a halogen, a precursor or a large ligand, or was on Mo or a silicide.", "In all 26 whole reactions that were checked against tabulated enthalpies (of metal halides, carbonyls and RuO₄), all four methods put the way from the gaseous precursor to the film too far uphill, by a mean 1.6 to 1.9 eV a molecule (47% to 57% of the mean size). Their spread doesn't show this error, and how it's shared among the steps is unknown.", "A random 162 steps were searched again on PET-MAD alone, about three times as hard and from another seed. In rev-vdW-DF2 its top was over 0.1 eV lower (about 14% of a typical barrier) in 24, and that much higher in 11. Only 10 of the lower ones were converged saddles that lead to the products, and those were at most 0.5 eV lower.", "As a test of the program alone, VASP made r²SCAN+rVV10 single points on the same structures for 1099 steps of smaller fragments without spin. Its barriers differed from our DFT code's by a mean 0.004 eV (0.6% of their mean size), and by at most 0.03."], "outcome": "The top is a saddle that was converged on DFT's forces, with a negative curvature along its mode. DFT relaxations from its two sides gave the structures before and after it. Those could stop at 0.05 eV/Å, so either may be a shelf and no true minimum.", "top_above_the_reactants_eV": {"rev-vdW-DF2": 0.54, "r²SCAN+rVV10": 0.51, "optB88-vdW": 0.46, "RPBE": 0.71, "range": "0.25 eV, 45% of their mean size (0.08 eV without RPBE)"}, "reaction_energy_eV": {"rev-vdW-DF2": -0.24, "r²SCAN+rVV10": -0.05, "optB88-vdW": -0.26, "RPBE": -0.29, "range": "0.24 eV, 114% of their mean size (0.21 eV without RPBE)", "signs": "agree"}, "rates": {"about": "By transition-state theory, at kT/h over the highest in free energy of the top and the two sides, with no tunnelling, diffusion or count of equivalent paths. Where two fragments meet, a constant is per site, and is to be multiplied by both coverages. The adsorbate's atoms vibrate harmonically on a rigid slab, with imaginary modes and those under 50 cm⁻¹ raised to that, which understates the entropy of what is loosely bound.", "°C": [200, 300, 400], "forward": {"rev-vdW-DF2_zero_point_change_to_the_top_eV": 0.0, "rev-vdW-DF2_prefactor_over_the_top_at_300_°C_per_s": "4.2e+12", "log10_rate_constant_per_s": {"rev-vdW-DF2": [6.9, 7.9, 8.6], "r²SCAN+rVV10": [7.1, 8.1, 8.8], "optB88-vdW": [7.7, 8.5, 9.2], "RPBE": [5.1, 6.4, 7.3], "range": [2.6, 2.1, 1.9], "range_without_RPBE": [0.8, 0.6, 0.6]}}, "backward": {"rev-vdW-DF2_zero_point_change_to_the_top_eV": 0.03, "rev-vdW-DF2_prefactor_over_the_top_at_300_°C_per_s": "6.7e+11", "log10_rate_constant_per_s": {"rev-vdW-DF2": [3.3, 4.8, 5.8], "r²SCAN+rVV10": [5.5, 6.6, 7.4], "optB88-vdW": [3.8, 5.2, 6.2], "RPBE": [0.9, 2.8, 4.1], "range": [4.6, 3.8, 3.3], "range_without_RPBE": [2.2, 1.8, 1.6]}}}, "in_rev-vdW-DF2": {"apart": {"AlH(CH3)2*": "Al to 4 Al and 1 Ru; C to 1 Al; H to 1 Al", "RuCl4*": "Ru to 4 Al; Cl to 1 Al (×4)", "AlH(CH3)2Cl*": "Al to 4 Al and 1 Ru; C to 1 Al; Cl to 1 Al; H to 1 Al", "RuCl3*": "Ru to 4 Al and 1 Ru; Cl to 1 Al (×3)"}, "along_the_path": {"before": {"eV_against_the_top_on_the_structures_mesh": -0.45, "parting_Ru11–Cl14_Å": 2.4, "forming_Al1–Cl14_Å": 4.68, "bonded": "Al to 4 Al and 1 Ru; C to 1 Al; H to 1 Al; Ru to 4 Al; Cl to 1 Al (×4)"}, "top": {"eV_against_the_top_on_the_structures_mesh": 0.0, "parting_Ru11–Cl14_Å": 3.01, "forming_Al1–Cl14_Å": 3.71, "bonded": "Al to 4 Al and 1 Ru; C to 1 Al; H to 1 Al; Ru to 4 Al; Cl to 1 Al (×3); Cl to 2 Al"}, "after": {"eV_against_the_top_on_the_structures_mesh": -0.5, "parting_Ru11–Cl14_Å": 4.57, "forming_Al1–Cl14_Å": 2.52, "bonded": "Al to 4 Al and 1 Ru; C to 1 Al (×2); H to 1 Al; Ru to 4 Al and 1 Ru; Cl to 1 Al (×4)"}}, "at_the_top": {"bonds_to_the_slab_Å": {"Al1–Al(s)": [2.58, 2.65, 2.96, 3.07], "Al1–Ru(s)": [2.71], "C6–Al(s)": [2.26], "H10–Al(s)": [1.7], "Ru11–Al(s)": [2.53, 2.55, 3.06, 3.08], "Cl12–Al(s)": [2.27], "Cl13–Al(s)": [2.29], "Cl14–Al(s)": [2.43, 2.67], "Cl15–Al(s)": [2.36]}, "own_bonds_Å": {"Al1–C2": 1.97, "Al1–C6": 2.09, "Al1–H10": 1.75, "Ru11–Cl12": 2.53, "Ru11–Cl13": 2.42, "Ru11–Cl15": 2.38}, "bader_charge_e": -3.4, "bader_charges_e": {"Al1": 2.06, "C2": -0.71, "C6": -0.91, "Ru11": -0.16, "Cl12": -0.73, "Cl13": -0.73, "Cl14": -0.8, "Cl15": -0.69}, "work_function_eV": {"clean": 3.36, "with_it": 4.56}, "d_band_centre_of_the_bonded_atoms_when_clean_eV": -1.24, "moment_of_the_cell_μB": 0.75, "largest_move_of_a_slab_atom_Å": 0.35, "wavenumbers_cm-1": "119i 39 59 66 87 96 121 127 140 141 151 158 162 169 181 189 196 215 221 238 245 255 285 300 465 524 611 619 650 659 694 1175 1217 1271 1366 1385 1393 1397 1483 2897 2925 2944 2989 2991 3053", "structure_Å": "Al1 0.00 0.00 1.78; C2 1.12 0.44 3.34; H3 2.18 0.19 3.17; H4 0.77 -0.21 4.16; H5 1.08 1.48 3.67; C6 -1.98 -0.03 2.46; H7 -1.83 -0.87 3.16; H8 -1.93 0.93 3.02; H9 -3.04 -0.13 2.19; H10 0.37 -1.71 1.79; Ru11 3.03 4.87 1.90; Cl12 5.38 5.65 2.43; Cl13 2.41 7.16 2.34; Cl14 0.29 3.67 2.23; Cl15 3.77 2.66 2.38; Ru(s) 0.05 0.36 -0.91; Al(s) -2.13 -0.11 0.21; Al(s) 0.47 -1.90 0.10; Al(s) -0.32 2.58 0.14; Al(s) 2.23 0.80 0.01; Al(s) 2.92 7.37 0.11; Al(s) 5.41 5.72 0.16; Al(s) 1.28 4.89 0.08; Al(s) 3.78 3.23 0.10"}}, "doubts": ["Some of these results are doubtful; see the notes after them."], "notes_on_the_results": {"doubts": ["RuCl3* is 0.34 eV higher in rev-vdW-DF2 in the lowest pose found with no bond past the usual limit."]}, "run_times": ["a search for a fragment's poses with the learned potential PET-MAD (94 atoms): 849 s on 16 vCPUs (AMD EPYC).", "a search for a step's saddles with the learned potential PET-MAD (99 atoms): 2,220 s on 16 vCPUs (AMD EPYC).", "rev-vdW-DF2 search for a saddle and its ends in our DFT code, with the learned potential PET-MAD choosing the steps, 2 runs (99 atoms): 1,859 to 4,043 s each on 16 vCPUs (AMD EPYC).", "rev-vdW-DF2 relaxation of a slab in our DFT code (84 atoms): 28 s on 16 vCPUs (AMD EPYC).", "rev-vdW-DF2 single point on a slab in our DFT code, with a search for lower electronic states, 3 runs (84 to 99 atoms): 19 to 406 s each on 16 vCPUs (AMD EPYC).", "r²SCAN+rVV10 single point on a slab in our DFT code, with a search for lower electronic states, 2 runs (84 to 99 atoms): 89 to 480 s each on 16 vCPUs (AMD EPYC).", "optB88-vdW single point on a slab in our DFT code, with a search for lower electronic states, 2 runs (84 to 99 atoms): 42 to 312 s each on 16 vCPUs (AMD EPYC).", "RPBE single point on a slab in our DFT code, with a search for lower electronic states, 2 runs (84 to 99 atoms): 21 to 332 s each on 16 vCPUs (AMD EPYC).", "searches for saddles and their ends with a learned potential, and not DFT (99 atoms): 19 s on one shared H100.", "rev-vdW-DF2 force constants of an adsorbate by finite differences in our DFT code, 3 runs (99 atoms): 751 to 794 s each on 16 vCPUs (AMD EPYC)."]}